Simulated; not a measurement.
{"formula": "MnPd5Zn4", "space_group": "P4/mmm", "property": "plasma frequency and Fermi velocity", "method": {"name": "r²SCAN", "program": "The DFT code and BoltzTraP2 26.3.1", "known_error": "In our tests on 28 metals, its plasma frequencies missed the measured ones by 13% in the median and were mostly too high, most of all in the magnets Fe and FeSn, at 1.7 and 2.6 times the measured."}, "notes": ["BoltzTraP2 interpolated the bands from 513 irreducible k-points. The sums over the Fermi surface are at 300 K, without spin–orbit coupling. The plasma frequency is Drude's, unscreened. All electrons are taken to have one mean free path λ, which isn't calculated. Correlations that make electrons heavier are left out.", "These are the figures of the magnetic order that is given, and can change much with that order.", "The remaining notes are on the crystal's structure and ground state.", "r²SCAN can give a metal moments that are too large, or that the real one lacks, and can choose the wrong order."], "caution": "The crystal's structure or ground state is in some doubt; see the notes after the results.", "values": {"plasma_frequency_eV": 4.33, "rms_fermi_velocity_1e5_m_per_s": 7.16, "resistivity_times_mean_free_path_1e-16_ohm_m2": 19.7, "lowest_plasma_frequency_eV": 4.26, "highest_plasma_frequency_eV": 4.36, "resistivity_times_mean_free_path_along_best_axis_1e-16_ohm_m2": 19.6, "resistivity_times_mean_free_path_along_worst_axis_1e-16_ohm_m2": 20.0}, "structure": {"cell": {"a": 2.877, "c": 17.036}, "sites": [["Mn", "1a", 0, 0, 0], ["Pd", "1d", 0.5, 0.5, 0.5], ["Pd", "2h", 0.5, 0.5, 0.106], ["Pd", "2h", 0.5, 0.5, 0.3026], ["Zn", "2g", 0, 0, 0.204], ["Zn", "2g", 0, 0, 0.4013]], "relaxed_in": "r²SCAN", "starting_structure": "a calculated one from the Alexandria database"}, "ground_state": {"method": "r²SCAN", "program": "dft", "energy_above_hull_meV_per_atom": 2, "magnetic_order": "antiferromagnetic"}, "notes_on_the_results": {"notes": ["The plasma frequency is 4.36 eV in the ab plane and 4.26 along c, with a root mean square of 4.33. On their own k-mesh, these sums have 0.20 states per eV and atom at the Fermi level.", "The resistivity times λ is 19.6 × 10⁻¹⁶ Ω m² in the ab plane and 20.0 along c, with a harmonic mean of 19.7.", "The remaining notes are on the crystal's structure and ground state.", "The crystal's relaxation moved far from the starting structure."]}, "run_times": {"this_property": ["r²SCAN single point with band energies, 11 runs (20 atoms, 288 k-points, spin-polarised): from 26 s (bands at 35 k-points) to 99 s (bands at 160 k-points) on 16 vCPUs, summing to 13 min.", "BoltzTraP2, band interpolation and Boltzmann transport, 4 runs (20 atoms, 24 bands): from 9 s (35 irreducible k-points) to 23 s (513 irreducible k-points) on 4 vCPUs (AMD EPYC), summing to 70 s.", "Together these used 3.6 vCPU-hours."]}}